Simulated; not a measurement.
{"formula": "Pt2CuSn", "space_group": "I4/mmm", "property": "optical response and colour of a metal", "method": {"name": "r²SCAN", "program": "dft", "known_error": "In our tests on 21 metals, its reflectance near 633 nm missed the measured one by 4 percentage points in the median, but by 19 to 28 in copper, TiN and AuAl₂, and in an earlier test by 38 in VN."}, "notes": ["The spectrum is that of independent particles, without local fields or spin–orbit coupling. The free electrons' damping isn't calculated, but taken as 0.1 eV. The transitions between bands are smeared by 0.1 eV, and their lifetimes, which would smooth peaks and dips, are left out.", "A reflectance is a flat surface's at normal incidence, and the colour is that of its mirror reflection in daylight. They and ε are means over polarisations. The film is free-standing and has that mean ε, and the sunlight is AM1.5G. The sphere is far smaller than the wavelength, and a value for a range is a mean over photon energy. The dip is the lowest clear local minimum from 390 to 750 nm, and its place is only rough.", "r²SCAN puts the filled d bands of Cu too high, so any transitions from them begin too low, in a true metal by some tenths of an eV.", "The lowest plasmon is taken as the first energy at which ε₁ rises through zero with an ε₂ under 2, or under 5 if that zero is sharp. The strongest peak of energy loss can lie far higher. Over 8 eV ε₁ often grazes zero, so the plasmon can be many eV wide, and another zero could have counted. Its energy hasn't been tested against measurement."], "values": {"unscreened_plasma_energy_of_free_electrons_eV": 7.02, "least_unscreened_plasma_energy_over_polarisations_eV": 5.95, "polarisation_of_plasmon_and_onset": "along c", "lowest_plasmon_eV": 14.98, "interband_onset_eV": null, "reflectance_percent": {"450 nm": 47, "550 nm": 47, "633 nm": 51, "650 nm": 52}, "permittivity_at_633_nm": {"ε1": -0.54, "ε2": 12}, "dip_in_reflectance": {"wavelength_nm": 550, "reflectance_percent": 46}, "interband_ε2": {"0.5 eV": 17, "0.75 eV": 13, "1 eV": 14, "1.25 eV": 12, "1.5 eV": 11, "2 eV": 12, "3 eV": 15, "5 eV": 6.8}, "plasmonic_quality_−ε1/ε2_at_633_nm": 0.04, "colour_CIELAB": {"L*": 75, "a*": 2, "b*": 0, "C*": 2}, "sunlight_absorbed_by_an_opaque_piece_percent": 38, "daylight_through_a_10_nm_film_percent": 33, "width_of_hyperbolic_range_eV": 0.0, "absorption_of_a_small_sphere_in_water_um2_per_um3": {"400 to 700 nm": 17, "700 to 1350 nm": 6.5}, "mean_interband_ε2_from_800_to_2500_nm": 13}, "structure": {"cell": {"a": 4.03, "c": 7.637}, "sites": [["Pt", "4d", 0, 0.5, 0.25], ["Cu", "2a", 0, 0, 0], ["Sn", "2b", 0, 0, 0.5]], "relaxed_in": "r²SCAN", "starting_structure": "a calculated one from the Alexandria database"}, "ground_state": {"method": "r²SCAN", "program": "dft", "energy_above_hull_meV_per_atom": 43, "magnetic_order": "none"}, "notes_on_the_results": {"notes": ["The free electrons' plasma energy is 7.02 eV (5.9 across c and 8.8 along c). The plasmon is given for light polarised along c, where the crystal conducts best. That polarisation's ε₁ first rises through zero at 4.64 eV, but with an ε₂ of 6.1 that is too damped to count as a plasmon. The lowest zero that is sharp, or has little loss, is the plasmon at 14.98 eV.", "Up to 8 eV, the mean ε₂ of the transitions between bands has local peaks of 15 at 2.9 eV and 8.7 at 5.4 eV. For light polarised along c, the ε₂ of the transitions between bands is already over 1 at 0.3 eV, the lowest energy that is looked at, so no onset is given. A clear window, in which it stays under 1 just above the plasmon, is looked for only where the plasmon lies under 5 eV.", "At 633 nm, by axis, ε is 3.2 + 14i across c and −8.0 + 8.4i along c. Depending on the polarisation, it reflects 44% across c and 65% along c, a contrast of 21 points.", "Between 0.5 and 5 eV, a small sphere of it in water absorbs with its most prominent peak at 4.49 eV, where its cross-section for each volume is 52 μm² per μm³ and ε is −0.69 + 6.6i for the polarisation that absorbs most. The sphere's plasmon needs ε₁ near −3.5 and a small ε₂.", "From 1.68 eV to 2.99 eV, ε₁ is negative for one polarisation and positive for another, and that is the widest of several such stretches. But to count as hyperbolic it has to be larger in size than ε₂ in both, and no such range is 0.05 eV wide. Within that stretch it comes nearest at 2.24 eV, where ε is 4.1 + 15i across c and −3.0 + 10i along c."]}, "run_times": {"this_property": ["r²SCAN single point with independent-particle optics (4 atoms, 972 k-points, 486-point k-mesh for the optics, 66 bands, k·p interpolation between the k-points): 34 s on 4 vCPUs (AMD EPYC)."]}}